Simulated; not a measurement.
{"formula": "Ra5Po4S", "space_group": "Immm", "property": "electric field gradients and quadrupole couplings", "method": {"name": "r²SCAN+rVV10", "program": "dft", "known_error": "In our tests on 74 crystals, 83 quadrupole couplings of various elements lay typically 10% from the measured ones, and within 25% four times in five, though small ones can be far off."}, "notes": ["The gradients are for atoms at rest. Vzz is the tensor's principal value of largest size. A coupling is the size of eQVzz/h, for the isotope's tabulated quadrupole moment Q (Stone, IAEA, INDC(NDS)-0833, 2021). A site's number counts its element's sites in the structure's order.", "Spin–orbit coupling is left out, which can move the gradients at and beside Po. In our tests it moved some heavy elements' by next to nothing, and Bi's in Bi₂Se₃ by over half.", "The remaining notes are on the crystal's structure and ground state.", "Nearly all the compounds of Po and Ra from which the hull is built are copies of like elements' compounds, so a missing competing phase is likelier than usual.", "Without spin–orbit coupling, the gap in r²SCAN+rVV10 of a compound of Pb, Bi or Po can be far wider than the real one, as it is in PbTe and Bi₂Te₃.", "With spin–orbit coupling a gap in r²SCAN+rVV10 is usually too narrow, so it needn't be nearer the real one than the gap without."], "caution": "Some of these results are doubtful; see the notes after them.", "structure": {"cell": {"a": 5.053, "b": 7.232, "c": 25.536}, "sites": [["Ra", "2a", 0, 0, 0], ["Ra", "4i", 0, 0, 0.203], ["Ra", "4i", 0, 0, 0.4123], ["Po", "4j", 0.5, 0, 0.0999], ["Po", "4j", 0.5, 0, 0.3063], ["S", "2d", 0.5, 0, 0.5]], "relaxed_in": "r²SCAN+rVV10", "starting_structure": "a guess, made by putting other elements into another crystal's structure, with its cell estimated from like compounds, by learned potentials and a fit to DFT's volumes"}, "values": {"sites": {"Ra1": {"Vzz_1e21_V_per_m2": 11.6, "asymmetry": 0.14}, "Ra2": {"Vzz_1e21_V_per_m2": 3.14, "asymmetry": 0.41}, "Ra3": {"Vzz_1e21_V_per_m2": -4.47, "asymmetry": 0.57}, "Po1": {"Vzz_1e21_V_per_m2": -3.64, "asymmetry": 0.54}, "Po2": {"Vzz_1e21_V_per_m2": 3.65, "asymmetry": 0.35}, "S": {"Vzz_1e21_V_per_m2": -1.64, "asymmetry": 0.99, "isotope": "33S", "quadrupole_coupling_size_MHz": 2.75, "highest_NQR_line_MHz": 1.58}}}, "ground_state": {"method": "r²SCAN+rVV10", "program": "dft", "energy_above_hull_meV_per_atom": 38, "magnetic_order": "none"}, "notes_on_the_results": {"notes": ["By Löwdin's projections, S's p orbital along the axis of Vzz holds 1.64 electrons, and the two across it 1.61 each on average. These counts move charge from anions to cations, so they compare only between sites with like neighbours, and to about 0.03 electron. In our tests an imbalance of under 0.2 electron followed the gradient poorly.", "We haven't compared a gradient at Ra1, Ra2, Ra3, Po1 and Po2 with measurement, so the known error doesn't cover it.", "Where the asymmetry is near 1, Vzz's sign and axis say little."]}, "run_times": {"this_property": ["r²SCAN+rVV10 single point with electric field gradients (10 atoms, 96 k-points): 53 s on 4 vCPUs (Intel Xeon).", "r²SCAN+rVV10 single point (10 atoms, 96 k-points): 87 s on 4 vCPUs (Intel Xeon).", "Together these used 9.3 vCPU-minutes."]}}